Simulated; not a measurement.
{"formula": "TiMo4Al", "space_group": "C2/m", "property": "plasma frequency and Fermi velocity", "method": {"name": "r²SCAN", "program": "The DFT code and BoltzTraP2 26.3.1", "known_error": "In our tests on 28 metals, its plasma frequencies missed the measured ones by 13% in the median and were mostly too high, most of all in the magnets Fe and FeSn, at 1.7 and 2.6 times the measured."}, "notes": ["BoltzTraP2 interpolated the bands from 1690 irreducible k-points. The sums over the Fermi surface are at 300 K, without spin–orbit coupling. The plasma frequency is Drude's, unscreened. All electrons are taken to have one mean free path λ, which isn't calculated. Correlations that make electrons heavier are left out."], "values": {"plasma_frequency_eV": 4.29, "rms_fermi_velocity_1e5_m_per_s": 3.8, "resistivity_times_mean_free_path_1e-16_ohm_m2": 10.7, "lowest_plasma_frequency_eV": 3.41, "highest_plasma_frequency_eV": 4.91, "resistivity_times_mean_free_path_along_best_axis_1e-16_ohm_m2": 8.45, "resistivity_times_mean_free_path_along_worst_axis_1e-16_ohm_m2": 15.0}, "structure": {"cell": {"a": 9.825, "b": 3.169, "c": 6.311, "beta": 107.79}, "sites": [["Ti", "2a", 0, 0, 0], ["Mo", "4i", 0.3185, 0, 0.6646], ["Mo", "4i", 0.3315, 0, 0.1647], ["Al", "2c", 0, 0, 0.5]], "relaxed_in": "r²SCAN", "starting_structure": "a calculated one from the Alexandria database"}, "ground_state": {"method": "r²SCAN", "program": "dft", "energy_above_hull_meV_per_atom": 89, "magnetic_order": "none"}, "notes_on_the_results": {"notes": ["The plasma frequency is 4.91 eV along b, 4.40 at 17° from c and 3.41 at 17° from the normal to the bc plane, with a root mean square of 4.29. On their own k-mesh, these sums have 0.76 states per eV and atom at the Fermi level.", "The resistivity times λ is 8.45 × 10⁻¹⁶ Ω m² along b, 10.5 at 19° from c and 15.0 at 19° from the normal to the bc plane, with a harmonic mean of 10.7."]}, "run_times": {"this_property": ["r²SCAN single point with band energies, 5 runs (6 atoms, 540 k-points): from 7 s (bands at 248 k-points) to 16 s (bands at 1,690 k-points) on 16 vCPUs (Intel Xeon), summing to 52 s.", "BoltzTraP2, band interpolation and Boltzmann transport, 3 runs (6 atoms, 6 bands): from 4 s (248 irreducible k-points) to 12 s (1,690 irreducible k-points) on 4 vCPUs (Intel Xeon), summing to 20 s.", "Together these used 15 vCPU-minutes."]}}